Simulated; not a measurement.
{"material": "amorphous SiO₂/largely crystalline HfO₂ with an oxide layer of 50% Cs and 50% Hg", "family": "dipole layers between amorphous silica and largely crystalline hafnia", "design": {"dopant": "Hg", "codopant": "Cs", "share": 50}, "added_cations_1e14_per_cm2": {"Cs": 3.63, "Hg": 3.63}, "method": "Learned potentials made this structure. NEP89 quenched the two films, and PET-MAD relaxed them, and then, with every mass set to 25 u, melted the middle of the stack at 5000 K, held it at 3200 K for 4.5 ps, cooled it to 1400 K in 9 ps and then to 100 K, and relaxed it. r²SCAN at 500 eV (PAW, Γ point, dipole correction) then relaxed it for up to 12 steps, towards 0.12 eV/Å. Atoms tagged 0 stayed where the potentials put them, and those tagged 2 moved as one body. The undoped stacks' and crystalline oxides' values were calculated beforehand in the DFT code, with the same PAW files. A threshold shift is the vacuum step of a blank, which is the same stack with a layer of HfO₂, less this stack's.", "check_against_measurements": "This method missed its check: for six elements, differences between mean shifts were 0.32 V off, where 0.25 was allowed and predicting no change gives 0.44. That supports a large change's direction, and not its size. The other quantities are unchecked. No measured shift was compared for Cs. No measured shift was compared for Hg.", "limits": "There is no silicon channel, gate metal or fixed charge, and the layer was put at the interface by hand. The potentials have no explicit long-range electrostatics. PET-MAD's energies favour large dipoles more than r²SCAN's do, so it probably exaggerates differences between layers. The slab's free faces can set its gap. The melt's height is fixed by an assumed volume for each oxide, which the added thickness mostly repeats.", "note": "This is one small glass. Its step scatters from glass to glass by 0.6 to 1.2 V, depending on the layer, so only the mean of many is a prediction. A state's shares are as the DFT code divides it among the atoms, and another division would give other shares.", "zero_of_the_shifts": "The blank only adds HfO₂ to HfO₂, which should shift nothing, yet its vacuum step lies 0.26 ± 0.05 V from that of the stack with no layer, for an unknown cause. So the zero of these shifts is unsure by about that much, and those from the blank were mostly more negative than the measured ones.", "threshold_shift_of_all_cells_V": {"mean": -1.656, "standard_error": 0.107, "cells": 99, "mean_from_the_stack_with_no_layer": -1.392}, "r2SCAN": {"vacuum_step_hafnia_less_silica_eV": 0.747, "slab_gap_eV": 2.658, "highest_filled_state_shares": {"Si": 0.0, "O": 0.92, "Hf": 0.02, "Hg": 0.04, "Cs": 0.01}, "lowest_empty_state_shares": {"Si": 0.01, "O": 0.53, "Hf": 0.04, "Hg": 0.39, "Cs": 0.04}, "threshold_shift_V": -2.839, "largest_force_left_eV_per_angstrom": 0.066, "dopants": {"Cs": {"effective_coordination_number": 4.3, "oxygen_bond_angstrom": 3.024, "share_of_its_oxygens_on_Si": 0.44, "share_of_its_oxygens_on_Hf": 0.5}, "Hg": {"effective_coordination_number": 2.7, "oxygen_bond_angstrom": 2.302, "share_of_its_oxygens_on_Si": 0.0, "share_of_its_oxygens_on_Hf": 0.9}}, "Si_O_Si_bridges": 47, "oxygens_on_one_Si": 2, "O_O_bonds": 1}, "structure_from_the_learned_potentials": {"cell_angstrom": [10.5, 10.5, 30.0], "elements": "Si O Si Si Si O O O O Si O O Si O O O O O Si O O Si O O Si Si O Si O Si O O O O Si O O Si O Si O O O Si Si O Si Si Si O Si O O O Si O O O O O O O O Si O O O O O Si O O O Hf Hf Hf Hf Hf Hf O Hf O Hf O O O O O Hf Hf O O O O Hf O O O Hf O O O O O Hf O O O O Hf Hf Hf Hf O O O O O O O O Hf O Hf O O O Hf O O O O Hf O O O O Hf O Hf O O Hf O O O Hg Cs Hg Hg Hg O O O Cs Cs O Cs", "tags": "11110110001110111110001100100110001001000111100100111100011001000011011112122121111121212221122221111212121121221211221111211221112211222222122211111111111111", "positions_angstrom": [[8.925, 8.796, 11.891], [8.761, 10.367, 12.144], [6.192, 7.591, 11.83], [2.286, 7.237, 9.545], [8.864, 7.868, 6.462], [10.221, 2.074, 11.931], [1.557, 6.04, 10.381], [5.533, 2.681, 6.799], [7.373, 4.471, 6.159], [2.384, 2.802, 9.015], [2.477, 9.427, 12.799], [9.283, 3.972, 10.441], [5.009, 4.876, 11.812], [10.433, 10.126, 8.69], [4.269, 10.129, 10.616], [8.767, 1.227, 9.898], [8.944, 8.341, 10.342], [3.284, 1.777, 9.843], [7.858, 7.489, 9.488], [9.747, 3.645, 5.51], [7.304, 3.575, 8.603], [9.928, 2.061, 5.89], [5.986, 6.061, 12.373], [10.344, 8.39, 12.501], [4.35, 5.27, 8.919], [6.373, 3.944, 7.309], [2.557, 8.323, 10.663], [0.784, 9.171, 7.678], [3.167, 4.187, 8.8], [1.906, 5.628, 11.92], [3.419, 5.087, 12.113], [6.188, 0.344, 5.78], [8.029, 0.079, 7.626], [1.421, 7.861, 8.363], [0.125, 3.421, 11.114], [2.064, 2.247, 7.551], [4.922, 0.519, 8.133], [6.001, 1.96, 12.092], [10.311, 8.581, 6.541], [8.949, 4.845, 6.292], [3.718, 6.763, 8.998], [0.856, 4.403, 12.196], [7.583, 8.094, 12.568], [8.514, 4.527, 9.145], [4.634, 0.892, 9.702], [1.906, 10.106, 6.994], [2.13, 1.106, 6.418], [8.815, 1.342, 11.511], [5.07, 1.144, 6.633], [5.334, 5.141, 7.65], [3.582, 9.106, 11.618], [1.767, 6.807, 13.004], [5.806, 1.687, 10.459], [7.946, 5.911, 9.721], [7.746, 10.481, 6.02], [3.649, 1.097, 5.834], [9.071, 6.394, 5.787], [5.215, 4.926, 10.222], [5.412, 3.473, 12.437], [9.815, 1.931, 7.519], [0.899, 1.515, 5.419], [5.358, 0.924, 13.062], [9.45, 4.824, 7.849], [9.256, 0.728, 8.458], [8.181, 7.773, 7.947], [7.981, 8.925, 5.58], [4.808, 8.286, 12.288], [7.631, 2.183, 12.175], [8.751, 1.072, 5.303], [1.28, 8.351, 13.276], [6.424, 7.831, 10.225], [1.088, 3.043, 9.904], [1.823, 6.264, 21.02], [7.047, 9.118, 24.268], [5.219, 7.429, 19.294], [8.797, 6.534, 23.169], [5.295, 1.282, 23.167], [0.627, 9.171, 16.71], [5.295, 6.531, 23.17], [6.039, 8.532, 17.6], [5.327, 2.274, 19.227], [1.035, 8.607, 14.796], [7.089, 4.959, 20.517], [1.735, 3.756, 20.904], [1.794, 10.413, 24.638], [3.423, 0.994, 19.178], [0.05, 5.125, 22.69], [1.837, 7.535, 17.105], [0.046, 9.12, 24.269], [1.795, 6.532, 23.174], [0.043, 10.374, 22.685], [1.758, 0.997, 21.068], [0.017, 3.535, 18.972], [3.544, 10.37, 22.683], [0.046, 3.868, 24.271], [7.047, 2.395, 22.879], [1.794, 2.719, 24.694], [9.241, 8.645, 16.611], [7.134, 10.237, 20.605], [3.542, 8.714, 19.017], [8.785, 6.202, 21.048], [8.797, 7.969, 24.696], [5.525, 8.999, 20.512], [5.295, 10.41, 24.639], [0.056, 10.096, 20.493], [0.047, 7.651, 22.879], [8.791, 3.736, 20.863], [5.3, 1.026, 20.974], [8.794, 10.411, 24.643], [1.721, 2.318, 19.543], [8.797, 1.283, 23.168], [3.546, 9.118, 24.267], [3.57, 10.086, 20.556], [1.796, 7.972, 24.697], [1.476, 0.464, 16.379], [5.715, 7.898, 16.309], [7.048, 10.368, 22.683], [3.545, 7.644, 22.881], [3.565, 6.2, 19.009], [7.116, 3.476, 18.955], [6.92, 6.307, 18.972], [3.521, 4.828, 20.545], [0.045, 2.402, 22.876], [8.802, 2.347, 19.463], [1.8, 8.974, 20.875], [7.047, 7.645, 22.88], [8.793, 5.16, 24.64], [1.831, 7.535, 19.368], [8.804, 1.052, 21.073], [7.132, 0.968, 19.037], [5.296, 2.718, 24.693], [3.542, 5.118, 22.687], [10.474, 5.024, 20.542], [5.275, 6.284, 21.026], [7.043, 5.119, 22.685], [3.545, 2.395, 22.88], [5.294, 5.16, 24.643], [3.544, 3.867, 24.27], [8.797, 2.719, 24.696], [1.793, 1.284, 23.165], [10.498, 1.082, 19.121], [5.296, 7.97, 24.694], [7.046, 3.866, 24.268], [1.796, 5.162, 24.65], [5.103, 1.954, 17.175], [8.749, 9.104, 20.277], [8.69, 7.61, 18.485], [1.27, 4.757, 16.639], [4.885, 4.359, 16.095], [3.712, 7.707, 16.443], [3.34, 1.107, 16.742], [3.373, 3.452, 18.96], [0.204, 6.295, 18.986], [0.549, 9.051, 18.748], [7.862, 6.404, 15.108], [6.943, 0.15, 15.638], [5.289, 3.785, 20.653], [2.642, 1.868, 13.398]]}, "structure_after_r2SCAN": {"cell_angstrom": [10.5, 10.5, 30.0], "elements": "Si O Si Si Si O O O O Si O O Si O O O O O Si O O Si O O Si Si O Si O Si O O O O Si O O Si O Si O O O Si Si O Si Si Si O Si O O O Si O O O O O O O O Si O O O O O Si O O O Hf Hf Hf Hf Hf Hf O Hf O Hf O O O O O Hf Hf O O O O Hf O O O Hf O O O O O Hf O O O O Hf Hf Hf Hf O O O O O O O O Hf O Hf O O O Hf O O O O Hf O O O O Hf O Hf O O Hf O O O Hg Cs Hg Hg Hg O O O Cs Cs O Cs", "tags": "11110110001110111110001100100110001001000111100100111100011001000011011112122121111121212221122221111212121121221211221111211221112211222222122211111111111111", "positions_angstrom": [[9.007, 8.728, 11.924], [8.874, 10.312, 12.096], [6.242, 7.598, 11.85], [2.295, 7.258, 9.563], [8.864, 7.868, 6.462], [10.216, 2.078, 11.931], [1.572, 6.064, 10.404], [5.533, 2.681, 6.799], [7.373, 4.471, 6.159], [2.384, 2.802, 9.015], [2.508, 9.395, 12.838], [9.295, 3.984, 10.442], [5.043, 4.87, 11.8], [10.433, 10.126, 8.69], [4.281, 10.105, 10.591], [8.77, 1.235, 9.893], [9.036, 8.25, 10.371], [3.283, 1.77, 9.833], [7.896, 7.485, 9.504], [9.747, 3.645, 5.51], [7.304, 3.575, 8.603], [9.928, 2.061, 5.89], [6.012, 6.06, 12.346], [10.399, 8.331, 12.588], [4.35, 5.27, 8.919], [6.373, 3.944, 7.309], [2.587, 8.341, 10.673], [0.784, 9.171, 7.678], [3.167, 4.187, 8.8], [1.939, 5.624, 11.937], [3.451, 5.07, 12.088], [6.188, 0.344, 5.78], [8.029, 0.079, 7.626], [1.421, 7.861, 8.363], [0.137, 3.414, 11.114], [2.064, 2.247, 7.551], [4.922, 0.519, 8.133], [5.985, 1.932, 12.088], [10.311, 8.581, 6.541], [8.949, 4.845, 6.292], [3.718, 6.763, 8.998], [0.887, 4.389, 12.185], [7.642, 8.066, 12.587], [8.515, 4.523, 9.15], [4.633, 0.886, 9.708], [1.906, 10.106, 6.994], [2.13, 1.106, 6.418], [8.834, 1.3, 11.514], [5.07, 1.144, 6.633], [5.334, 5.141, 7.65], [3.61, 9.115, 11.65], [1.82, 6.775, 13.049], [5.81, 1.686, 10.445], [7.928, 5.903, 9.702], [7.746, 10.481, 6.02], [3.649, 1.097, 5.834], [9.071, 6.394, 5.787], [5.231, 4.916, 10.205], [5.468, 3.472, 12.415], [9.815, 1.931, 7.519], [0.899, 1.515, 5.419], [5.269, 0.907, 13.015], [9.45, 4.824, 7.849], [9.256, 0.728, 8.458], [8.181, 7.773, 7.947], [7.981, 8.925, 5.58], [4.854, 8.296, 12.288], [7.624, 2.078, 12.2], [8.751, 1.072, 5.303], [1.337, 8.316, 13.38], [6.483, 7.87, 10.244], [1.072, 3.03, 9.881], [1.983, 6.451, 21.19], [7.214, 9.297, 24.447], [5.381, 7.632, 19.497], [8.964, 6.713, 23.348], [5.461, 1.461, 23.345], [0.793, 9.279, 16.852], [5.461, 6.71, 23.349], [6.222, 8.821, 17.864], [5.503, 2.472, 19.412], [1.112, 8.579, 14.899], [7.252, 5.157, 20.691], [1.903, 3.947, 21.095], [1.96, 10.592, 24.816], [3.588, 1.199, 19.339], [0.216, 5.304, 22.869], [1.996, 7.679, 17.275], [0.213, 9.3, 24.448], [1.961, 6.711, 23.352], [0.209, 10.554, 22.864], [1.928, 1.182, 21.23], [0.178, 3.76, 19.152], [3.71, 10.549, 22.861], [0.212, 4.048, 24.45], [7.213, 2.574, 23.058], [1.96, 2.898, 24.873], [9.402, 8.795, 16.774], [7.299, 10.436, 20.791], [3.708, 8.925, 19.186], [8.944, 6.4, 21.203], [8.963, 8.149, 24.875], [5.695, 9.2, 20.7], [5.461, 10.59, 24.818], [0.229, 10.302, 20.658], [0.213, 7.83, 23.057], [8.955, 3.933, 21.049], [5.462, 1.224, 21.138], [8.96, 10.59, 24.822], [1.891, 2.536, 19.729], [8.963, 1.462, 23.347], [3.712, 9.297, 24.446], [3.727, 10.292, 20.73], [1.962, 8.151, 24.876], [1.689, 0.539, 16.393], [5.888, 8.211, 16.577], [7.214, 10.547, 22.862], [3.711, 7.824, 23.06], [3.73, 6.41, 19.198], [7.295, 3.69, 19.116], [7.055, 6.496, 19.122], [3.684, 5.03, 20.726], [0.212, 2.582, 23.055], [8.972, 2.551, 19.659], [1.958, 9.162, 21.048], [7.213, 7.824, 23.058], [8.959, 5.34, 24.819], [2.003, 7.732, 19.551], [8.972, 1.241, 21.246], [7.296, 1.177, 19.213], [5.462, 2.898, 24.872], [3.708, 5.297, 22.866], [10.636, 5.227, 20.729], [5.443, 6.472, 21.199], [7.21, 5.298, 22.864], [3.711, 2.575, 23.058], [5.46, 5.339, 24.822], [3.711, 4.046, 24.449], [8.964, 2.898, 24.875], [1.959, 1.463, 23.344], [10.669, 1.298, 19.284], [5.462, 8.149, 24.872], [7.212, 4.046, 24.447], [1.962, 5.341, 24.828], [5.247, 2.156, 17.353], [8.916, 9.316, 20.429], [8.863, 7.788, 18.727], [1.071, 5.052, 16.75], [4.693, 4.593, 16.413], [3.888, 7.926, 16.662], [3.504, 1.25, 16.927], [3.534, 3.673, 19.13], [0.358, 6.516, 19.164], [0.746, 9.276, 18.884], [7.906, 6.586, 15.51], [7.216, 0.399, 16.056], [5.455, 3.976, 20.818], [2.599, 1.812, 13.635]]}, "run_times": ["melt and quench of 2 cells with the learned potential PET-MAD, 64 runs (158 atoms): 2,548 to 8,130 s each on 4 vCPUs (AMD EPYC, Intel Xeon).", "r²SCAN relaxation, 119 runs (158 atoms): 164 to 1,508 s each on 16 vCPUs (AMD EPYC, Intel Xeon).", "HSE06 single point, 3 runs (158 atoms): 474 to 675 s each on 16 vCPUs (AMD EPYC)."]}